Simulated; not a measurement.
{"formula": "CeIn2GaI6", "space_group": "R3", "property": "magnetic ground state among collinear orders", "method": {"name": "r²SCAN+U (U = 1 eV on Ce)", "program": "dft", "known_error": "On oxides and halides of Ce and uranium we have tested it on only two measured magnets, which are too few to give its error."}, "notes": ["The moments are spins alone, and a site's is that within a sphere whose radius is about 0.4 of its atom's shortest bond.", "The values with spin–orbit coupling rest on a further run, with no atom moved and the spins started along c. All the others leave it out. A small change in Ce's spin doesn't show that the coupling matters little.", "The electrons with a U may settle in several states, and this is the lowest that a search found in this cell. The moment on Ce is the spin alone, without the orbital moment, which opposes the spin and is usually larger.", "In our tests on UO₂, CeO₂ and CeF₃, the gap in r²SCAN+U was about 1 to 3 eV too narrow (against the measured gaps in Chen and Kaltsoyannis, J. Phys. Chem. C 126, 11426, 2022; Lukens et al., Chemical Science, 2023; and Itoh et al., Journal of Luminescence, 2009)."], "caution": "Some of these results are doubtful; see the notes after them.", "structure": {"cell": {"a": 8.554, "c": 21.732}, "sites": [["Ce", "3a", 0, 0, 0], ["In", "3a", 0, 0, 0.2016], ["In", "3a", 0, 0, 0.6943], ["Ga", "3a", 0, 0, 0.4949], ["I", "9b", 0.0036, 0.3945, 0.2564], ["I", "9b", 0.0272, 0.6336, 0.7571]], "relaxed_in": "r²SCAN+U (U = 1 eV on Ce)", "starting_structure": "a calculated one from the Alexandria database"}, "values": {"magnetic_order": "ferromagnetic", "kind_of_order_is_decided_in_this_method": false, "net_moment_μB_per_formula_unit": 1.0, "magnetisation_T": 0.025, "site_moments_μB": {"Ce": 1.03}, "with_spin_orbit": {"sizes_of_spin_moments_μB": {"Ce": 1.02}, "net_spin_moment_μB_per_formula_unit": 0.99}, "without_it_on_the_same_k_points": {"sizes_of_spin_moments_μB": {"Ce": 1.03}, "net_spin_moment_μB_per_formula_unit": 1.0}, "list_of_orders": [{"order": "spins opposed in 2/3 of the Ce–Ce pairs at 8.55 Å and 1/3 at 8.77 Å", "energy_meV_per_magnetic_atom": -0.1}, {"order": "spins opposed in none of the Ce–Ce pairs at 8.55 Å and all at 8.77 Å", "energy_meV_per_magnetic_atom": -0.1}, {"order": "spins opposed in 2/3 of the Ce–Ce pairs at 8.55 Å and 2/3 at 8.77 Å", "energy_meV_per_magnetic_atom": 0.0}, {"order": "parallel spins", "energy_meV_per_magnetic_atom": 0}]}, "ground_state": {"method": "r²SCAN+U", "program": "dft", "energy_above_hull_meV_per_atom": 64}, "notes_on_the_results": {"notes": ["By their coarse meshes of k-points, the list's energies can be several meV off.", "The magnetic order is undecided, since the lowest states are too close to rank with confidence. One of them has opposed spins and no net moment, and the values are for another. The spins lie 8.6 Å or more apart and hardly couple, so they would be paramagnetic at all but the lowest temperatures.", "No state is clearly lower than this one, of those found from five collinear starts. The list's distances and energies, per Ce, are from rougher runs with fewer k-points, on the structure relaxed from parallel spins. With the full k-points, and relaxed only where that promised a gain, the best other state lies 0.1 meV per Ce lower. That is so slight that parallel spins are shown by convention. The list leaves out the state without moments, which lies at +988."]}}